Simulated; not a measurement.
{"formula": "UNi4In", "space_group": "F-43m", "property": "a calculation that gave no result", "of": {"calculation": "the Raman spectrum"}, "method": {"name": "the Raman spectrum, for the crystal as relaxed in r²SCAN", "program": "dft"}, "notes": ["The remaining notes are on the crystal's structure and ground state.", "A partly filled 5f shell has several states in r²SCAN, and a calculation can end in one that is up to 0.1 eV per atom above the lowest, with another gap and another ranking of the magnetic orders. In our tests, r²SCAN's volumes for metals with moments on uranium ran from 4% too small to 7% too large.", "DFT can miss strong correlation in the 5f bands of uranium, so the real states at the Fermi level may be quite different.", "r²SCAN can give a metal moments that are too large, or that the real one lacks, and can choose the wrong order."], "caution": "The crystal's structure or ground state is in some doubt; see the notes after the results.", "structure": {"cell": {"a": 7.005}, "sites": [["U", "4a", 0, 0, 0], ["Ni", "16e", 0.6238, 0.6238, 0.6238], ["In", "4c", 0.25, 0.25, 0.25]], "relaxed_in": "r²SCAN", "starting_structure": "a calculated one from the Materials Project"}, "ground_state": {"method": "r²SCAN", "program": "dft", "energy_above_hull_meV_per_atom": 1, "magnetic_order": "antiferromagnetic", "kind_of_order_is_decided_in_this_method": false}, "notes_on_the_results": {"notes": ["The electrons, or their response, did not reach self-consistency.", "The remaining notes are on the crystal's structure and ground state.", "The ground state's moments on uranium are the spins alone, without the orbital moments that spin–orbit coupling brings. The real moments on uranium, and their order, may be quite different, and in many such metals they vanish.", "The magnetic order is undecided, since the lowest states are too close to rank with confidence.", "In its magnetic order, a distortion strains the crystal by up to 0.4%, which is averaged out in the structure that is given."]}, "run_times": {"this_calculation": ["r²SCAN finite-difference Γ-point phonons with their ground state, with its SCF unconverged, 2 runs (12 atoms, 490 k-points, spin-polarised): 8.1 to 35 min each on 16 vCPUs."]}}